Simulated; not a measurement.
{"series": "on α-cristobalite SiO₂(101) with 4.9 single silanols per nm²: first a precursor of V binds at O–H and loses Cl as HCl; and in this step H₂O replaces the grafted group's Cl with OH, releasing HCl, helped by one H₂O from the gas, which passes the proton on", "what_changes": "the rest of the precursor", "about": "These values are gathered from the members' own records, and the series may have further members that aren't given here. A pair of members is compared in the methods that have both. The methods disagree on it if two put it in opposite orders, each by more than any stated margin, and it's otherwise too close to tell if one is within that margin. Signs are counted likewise. A percentage is null where the mean size is within the margin. Agreement between methods doesn't show that they're right.", "quantities": [{"quantity": "the barrier from the lowest earlier minimum on the surface to the saddle, in eV", "methods_and_checks": ["Plane-wave PAW DFT on slabs in the DFT code, with no zero-point terms. A learned potential proposed the structures, r²SCAN+rVV10 converged them, and any other method is a single point on those. This sort of step missed our check against measurements. Against 4 measured apparent activation energies, of silanes with silica's OH and of water with Al–CH₃, with zero-point terms added, r²SCAN+rVV10 was off by 0.27 eV on average (31% of their mean size), and too low in 2. On the same structures the error was 0.26 eV (30%) in HSE06-D3(BJ), 0.28 eV (33%) in rev-vdW-DF2, 0.48 eV (56%) in RPBE. Of 5 differences over 0.3 eV between those cases, r²SCAN+rVV10 had the right sign in 3, and was off by 0.45 eV (55%) on average. One reference was measured in supercritical CO₂, and one is our slope through two measured rates. No barrier of a metal precursor, or on a nitride, was checked. As a rough test of energies, one molecule's ligand exchanges in r²SCAN+rVV10 released this share of a whole cycle's measured heat, which includes the film's condensation: 72% for Al₂O₃. RPBE has no dispersion term, so can put a state that dispersion binds, as it does a large adsorbed molecule, far too high. The methods' agreement is therefore also counted without it. A value “on a cluster” is a hybrid's on the slab, corrected to the named method on a cluster that is cut from it, and so isn't independent of that hybrid's."], "members": [{"member": "VCl₄", "r²SCAN+rVV10": 0.86, "CCSD(T) on a cluster": 1.04, "HSE06-D3(BJ)": 0.94, "rev-vdW-DF2": 0.78, "RPBE": 0.82, "ωB97M-V on a cluster": 1.02}, {"member": "VOCl₃", "r²SCAN+rVV10": 0.6, "HSE06-D3(BJ)": 0.71, "rev-vdW-DF2": 0.56, "RPBE": 0.53, "ωB97M-V": 0.78}], "agreement": {"margin": 0.03, "all methods but CCSD(T) on a cluster and RPBE and ωB97M-V on a cluster": {"on_each_member's_sign": {"agree": 2, "disagree": 0}, "on_each_pair's_order": {"agree": 1, "disagree": 0}}, "all methods": {"on_each_member's_sign": {"agree": 2, "disagree": 0}, "on_each_pair's_order": {"agree": 1, "disagree": 0}}, "HSE06-D3(BJ) against r²SCAN+rVV10": {"on_each_member's_sign": {"agree": 2, "disagree": 0}, "on_each_pair's_order": {"agree": 1, "disagree": 0}, "mean_difference": 0.095, "mean_absolute_difference_as_percent_of_the_mean_size": 13.0, "mean_absolute_difference_in_changes_between_members_as_percent_of_their_mean_size": 11.5}, "rev-vdW-DF2 against r²SCAN+rVV10": {"on_each_member's_sign": {"agree": 2, "disagree": 0}, "on_each_pair's_order": {"agree": 1, "disagree": 0}, "mean_difference": -0.06, "mean_absolute_difference_as_percent_of_the_mean_size": 8.2, "mean_absolute_difference_in_changes_between_members_as_percent_of_their_mean_size": 15.4}, "RPBE against r²SCAN+rVV10": {"on_each_member's_sign": {"agree": 2, "disagree": 0}, "on_each_pair's_order": {"agree": 1, "disagree": 0}, "mean_difference": -0.055, "mean_absolute_difference_as_percent_of_the_mean_size": 7.5, "mean_absolute_difference_in_changes_between_members_as_percent_of_their_mean_size": 11.5}}}, {"quantity": "the largest rise on the whole way from the reactants to the products, any desorption included, in eV", "methods_and_checks": ["Plane-wave PAW DFT on slabs in the DFT code, with no zero-point terms. A learned potential proposed the structures, r²SCAN+rVV10 converged them, and any other method is a single point on those. This sort of step missed our check against measurements. Against 4 measured apparent activation energies, of silanes with silica's OH and of water with Al–CH₃, with zero-point terms added, r²SCAN+rVV10 was off by 0.27 eV on average (31% of their mean size), and too low in 2. On the same structures the error was 0.26 eV (30%) in HSE06-D3(BJ), 0.28 eV (33%) in rev-vdW-DF2, 0.48 eV (56%) in RPBE. Of 5 differences over 0.3 eV between those cases, r²SCAN+rVV10 had the right sign in 3, and was off by 0.45 eV (55%) on average. One reference was measured in supercritical CO₂, and one is our slope through two measured rates. No barrier of a metal precursor, or on a nitride, was checked. As a rough test of energies, one molecule's ligand exchanges in r²SCAN+rVV10 released this share of a whole cycle's measured heat, which includes the film's condensation: 72% for Al₂O₃. RPBE has no dispersion term, so can put a state that dispersion binds, as it does a large adsorbed molecule, far too high. The methods' agreement is therefore also counted without it. A value “on a cluster” is a hybrid's on the slab, corrected to the named method on a cluster that is cut from it, and so isn't independent of that hybrid's."], "members": [{"member": "VCl₄", "r²SCAN+rVV10": 1.66, "CCSD(T) on a cluster": 1.51, "HSE06-D3(BJ)": 1.65, "rev-vdW-DF2": 1.5, "RPBE": 0.87, "ωB97M-V on a cluster": 1.54}, {"member": "VOCl₃", "r²SCAN+rVV10": 1.34, "HSE06-D3(BJ)": 1.29, "rev-vdW-DF2": 1.17, "RPBE": 0.53, "ωB97M-V": 1.24}], "agreement": {"margin": 0.03, "all methods but CCSD(T) on a cluster and RPBE and ωB97M-V on a cluster": {"on_each_member's_sign": {"agree": 2, "disagree": 0}, "on_each_pair's_order": {"agree": 1, "disagree": 0}}, "all methods": {"on_each_member's_sign": {"agree": 2, "disagree": 0}, "on_each_pair's_order": {"agree": 1, "disagree": 0}}, "HSE06-D3(BJ) against r²SCAN+rVV10": {"on_each_member's_sign": {"agree": 2, "disagree": 0}, "on_each_pair's_order": {"agree": 1, "disagree": 0}, "mean_difference": -0.03, "mean_absolute_difference_as_percent_of_the_mean_size": 2.0, "mean_absolute_difference_in_changes_between_members_as_percent_of_their_mean_size": 12.5}, "rev-vdW-DF2 against r²SCAN+rVV10": {"on_each_member's_sign": {"agree": 2, "disagree": 0}, "on_each_pair's_order": {"agree": 1, "disagree": 0}, "mean_difference": -0.165, "mean_absolute_difference_as_percent_of_the_mean_size": 11.0, "mean_absolute_difference_in_changes_between_members_as_percent_of_their_mean_size": 3.1}, "RPBE against r²SCAN+rVV10": {"on_each_member's_sign": {"agree": 2, "disagree": 0}, "on_each_pair's_order": {"agree": 1, "disagree": 0}, "mean_difference": -0.8, "mean_absolute_difference_as_percent_of_the_mean_size": 53.3, "mean_absolute_difference_in_changes_between_members_as_percent_of_their_mean_size": 6.3}}}, {"quantity": "the saddle's energy from the gas, in eV", "methods_and_checks": ["Plane-wave PAW DFT on slabs in the DFT code, with no zero-point terms. A learned potential proposed the structures, r²SCAN+rVV10 converged them, and any other method is a single point on those. This sort of step missed our check against measurements. Against 4 measured apparent activation energies, of silanes with silica's OH and of water with Al–CH₃, with zero-point terms added, r²SCAN+rVV10 was off by 0.27 eV on average (31% of their mean size), and too low in 2. On the same structures the error was 0.26 eV (30%) in HSE06-D3(BJ), 0.28 eV (33%) in rev-vdW-DF2, 0.48 eV (56%) in RPBE. Of 5 differences over 0.3 eV between those cases, r²SCAN+rVV10 had the right sign in 3, and was off by 0.45 eV (55%) on average. One reference was measured in supercritical CO₂, and one is our slope through two measured rates. No barrier of a metal precursor, or on a nitride, was checked. As a rough test of energies, one molecule's ligand exchanges in r²SCAN+rVV10 released this share of a whole cycle's measured heat, which includes the film's condensation: 72% for Al₂O₃. RPBE has no dispersion term, so can put a state that dispersion binds, as it does a large adsorbed molecule, far too high. The methods' agreement is therefore also counted without it. A value “on a cluster” is a hybrid's on the slab, corrected to the named method on a cluster that is cut from it, and so isn't independent of that hybrid's."], "members": [{"member": "VCl₄", "r²SCAN+rVV10": -0.76, "CCSD(T) on a cluster": -0.48, "HSE06-D3(BJ)": -0.65, "rev-vdW-DF2": -0.69, "RPBE": -0.1, "ωB97M-V on a cluster": -0.53}, {"member": "VOCl₃", "r²SCAN+rVV10": -0.68, "HSE06-D3(BJ)": -0.47, "rev-vdW-DF2": -0.55, "RPBE": 0.27, "ωB97M-V": -0.36}], "agreement": {"margin": 0.03, "all methods but CCSD(T) on a cluster and RPBE and ωB97M-V on a cluster": {"on_each_member's_sign": {"agree": 2, "disagree": 0}, "on_each_pair's_order": {"agree": 1, "disagree": 0}}, "all methods": {"on_each_member's_sign": {"agree": 1, "disagree": 1}, "on_each_pair's_order": {"agree": 1, "disagree": 0}}, "HSE06-D3(BJ) against r²SCAN+rVV10": {"on_each_member's_sign": {"agree": 2, "disagree": 0}, "on_each_pair's_order": {"agree": 1, "disagree": 0}, "mean_difference": 0.16, "mean_absolute_difference_as_percent_of_the_mean_size": 22.2, "mean_absolute_difference_in_changes_between_members_as_percent_of_their_mean_size": 125.0}, "rev-vdW-DF2 against r²SCAN+rVV10": {"on_each_member's_sign": {"agree": 2, "disagree": 0}, "on_each_pair's_order": {"agree": 1, "disagree": 0}, "mean_difference": 0.1, "mean_absolute_difference_as_percent_of_the_mean_size": 13.9, "mean_absolute_difference_in_changes_between_members_as_percent_of_their_mean_size": 75.0}, "RPBE against r²SCAN+rVV10": {"on_each_member's_sign": {"agree": 1, "disagree": 1}, "on_each_pair's_order": {"agree": 1, "disagree": 0}, "mean_difference": 0.805, "mean_absolute_difference_as_percent_of_the_mean_size": 111.8, "mean_absolute_difference_in_changes_between_members_as_percent_of_their_mean_size": 362.5}}}, {"quantity": "the adsorption energy, in eV", "methods_and_checks": ["Plane-wave PAW DFT on slabs in the DFT code, with no zero-point terms. A learned potential proposed the structures, r²SCAN+rVV10 converged them, and any other method is a single point on those. This sort of step missed our check against measurements. Against 4 measured apparent activation energies, of silanes with silica's OH and of water with Al–CH₃, with zero-point terms added, r²SCAN+rVV10 was off by 0.27 eV on average (31% of their mean size), and too low in 2. On the same structures the error was 0.26 eV (30%) in HSE06-D3(BJ), 0.28 eV (33%) in rev-vdW-DF2, 0.48 eV (56%) in RPBE. Of 5 differences over 0.3 eV between those cases, r²SCAN+rVV10 had the right sign in 3, and was off by 0.45 eV (55%) on average. One reference was measured in supercritical CO₂, and one is our slope through two measured rates. No barrier of a metal precursor, or on a nitride, was checked. As a rough test of energies, one molecule's ligand exchanges in r²SCAN+rVV10 released this share of a whole cycle's measured heat, which includes the film's condensation: 72% for Al₂O₃. RPBE has no dispersion term, so can put a state that dispersion binds, as it does a large adsorbed molecule, far too high. The methods' agreement is therefore also counted without it. A value “on a cluster” is a hybrid's on the slab, corrected to the named method on a cluster that is cut from it, and so isn't independent of that hybrid's."], "members": [{"member": "VCl₄", "note": "In its adsorbed state a bond of the surface's own has already changed.", "r²SCAN+rVV10": -1.62, "CCSD(T) on a cluster": -1.52, "HSE06-D3(BJ)": -1.58, "rev-vdW-DF2": -1.46, "RPBE": -0.92, "ωB97M-V on a cluster": -1.55}, {"member": "VOCl₃", "r²SCAN+rVV10": -1.28, "HSE06-D3(BJ)": -1.17, "rev-vdW-DF2": -1.1, "RPBE": -0.26, "ωB97M-V": -1.15}], "agreement": {"margin": 0.03, "all methods but CCSD(T) on a cluster and RPBE and ωB97M-V on a cluster": {"on_each_member's_sign": {"agree": 2, "disagree": 0}, "on_each_pair's_order": {"agree": 1, "disagree": 0}}, "all methods": {"on_each_member's_sign": {"agree": 2, "disagree": 0}, "on_each_pair's_order": {"agree": 1, "disagree": 0}}, "HSE06-D3(BJ) against r²SCAN+rVV10": {"on_each_member's_sign": {"agree": 2, "disagree": 0}, "on_each_pair's_order": {"agree": 1, "disagree": 0}, "mean_difference": 0.075, "mean_absolute_difference_as_percent_of_the_mean_size": 5.2, "mean_absolute_difference_in_changes_between_members_as_percent_of_their_mean_size": 20.6}, "rev-vdW-DF2 against r²SCAN+rVV10": {"on_each_member's_sign": {"agree": 2, "disagree": 0}, "on_each_pair's_order": {"agree": 1, "disagree": 0}, "mean_difference": 0.17, "mean_absolute_difference_as_percent_of_the_mean_size": 11.7, "mean_absolute_difference_in_changes_between_members_as_percent_of_their_mean_size": 5.9}, "RPBE against r²SCAN+rVV10": {"on_each_member's_sign": {"agree": 2, "disagree": 0}, "on_each_pair's_order": {"agree": 1, "disagree": 0}, "mean_difference": 0.86, "mean_absolute_difference_as_percent_of_the_mean_size": 59.3, "mean_absolute_difference_in_changes_between_members_as_percent_of_their_mean_size": 94.1}}}, {"quantity": "the reaction energy, in eV", "methods_and_checks": ["Plane-wave PAW DFT on slabs in the DFT code, with no zero-point terms. A learned potential proposed the structures, r²SCAN+rVV10 converged them, and any other method is a single point on those. This sort of step missed our check against measurements. Against 4 measured apparent activation energies, of silanes with silica's OH and of water with Al–CH₃, with zero-point terms added, r²SCAN+rVV10 was off by 0.27 eV on average (31% of their mean size), and too low in 2. On the same structures the error was 0.26 eV (30%) in HSE06-D3(BJ), 0.28 eV (33%) in rev-vdW-DF2, 0.48 eV (56%) in RPBE. Of 5 differences over 0.3 eV between those cases, r²SCAN+rVV10 had the right sign in 3, and was off by 0.45 eV (55%) on average. One reference was measured in supercritical CO₂, and one is our slope through two measured rates. No barrier of a metal precursor, or on a nitride, was checked. As a rough test of energies, one molecule's ligand exchanges in r²SCAN+rVV10 released this share of a whole cycle's measured heat, which includes the film's condensation: 72% for Al₂O₃. RPBE has no dispersion term, so can put a state that dispersion binds, as it does a large adsorbed molecule, far too high. The methods' agreement is therefore also counted without it. A value “on a cluster” is a hybrid's on the slab, corrected to the named method on a cluster that is cut from it, and so isn't independent of that hybrid's."], "members": [{"member": "VCl₄", "r²SCAN+rVV10": 0.04, "CCSD(T) on a cluster": -0.01, "HSE06-D3(BJ)": 0.06, "rev-vdW-DF2": 0.04, "RPBE": -0.05, "ωB97M-V on a cluster": -0.01}, {"member": "VOCl₃", "r²SCAN+rVV10": 0.06, "HSE06-D3(BJ)": 0.11, "rev-vdW-DF2": 0.07, "RPBE": 0.2, "ωB97M-V": 0.09}], "agreement": {"margin": 0.03, "all methods but CCSD(T) on a cluster and RPBE and ωB97M-V on a cluster": {"on_each_member's_sign": {"agree": 2, "disagree": 0}, "on_each_pair's_order": {"agree": 0, "disagree": 0, "too_close_to_tell": 1}}, "all methods": {"on_each_member's_sign": {"agree": 1, "disagree": 1}, "on_each_pair's_order": {"agree": 0, "disagree": 0, "too_close_to_tell": 1}}, "HSE06-D3(BJ) against r²SCAN+rVV10": {"on_each_member's_sign": {"agree": 2, "disagree": 0}, "on_each_pair's_order": {"agree": 0, "disagree": 0, "too_close_to_tell": 1}, "mean_difference": 0.035, "mean_absolute_difference_as_percent_of_the_mean_size": 70.0, "mean_absolute_difference_in_changes_between_members_as_percent_of_their_mean_size": null}, "rev-vdW-DF2 against r²SCAN+rVV10": {"on_each_member's_sign": {"agree": 2, "disagree": 0}, "on_each_pair's_order": {"agree": 0, "disagree": 0, "too_close_to_tell": 1}, "mean_difference": 0.005, "mean_absolute_difference_as_percent_of_the_mean_size": 10.0, "mean_absolute_difference_in_changes_between_members_as_percent_of_their_mean_size": null}, "RPBE against r²SCAN+rVV10": {"on_each_member's_sign": {"agree": 1, "disagree": 1}, "on_each_pair's_order": {"agree": 0, "disagree": 0, "too_close_to_tell": 1}, "mean_difference": 0.025, "mean_absolute_difference_as_percent_of_the_mean_size": 230.0, "mean_absolute_difference_in_changes_between_members_as_percent_of_their_mean_size": null}}}]}